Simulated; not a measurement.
{"formula": "LiBr", "space_group": "Fm-3m", "property": "relaxed structure and ground state", "method": {"name": "r²SCAN", "program": "ABINIT 10.8.3", "in_general": "The crystal is relaxed with density functional theory in ABINIT, a plane-wave PAW code, using r²SCAN, a meta-GGA functional, with spin. DFT starts from a learned potential's guess (PET-MAD or PET-OMat) where that lies near the starting structure, and from the starting structure too where the guess goes far. A few collinear magnetic orders are tried wherever a moment survives, and the relaxation keeps the starting symmetry unless such an order lowers it. All this is at 0 K, for perfectly ordered crystals, without zero-point energy, spin–orbit coupling, a Hubbard U or long-range dispersion forces. ABINIT's PAW files are the JTH set, which was made with PBE."}, "structure": {"cell": {"a": 5.483}, "sites": [["Li", "4a", 0, 0, 0], ["Br", "4b", 0.5, 0.5, 0.5]], "relaxed_in": "r²SCAN", "starting_structure": "a measured one from the Crystallography Open Database", "before_relaxation": {"space_group": "Fm-3m", "cell": {"a": 5.501}, "sites": [["Li", "4a", 0, 0, 0], ["Br", "4b", 0.5, 0.5, 0.5]]}}, "values": {"volume_Å3_per_atom": 20.61, "density_g_per_cm3": 3.5, "formation_energy_eV_per_atom": -1.738, "band_gap_eV": 5.86, "least_direct_gap_eV": 5.86, "magnetic_order": "none"}, "measured": ["Measured at an unlisted temperature: a = 5.501 Å (Wyckoff, Crystal Structures, volume 1, 1963; COD 9008664). The relaxed volume is 1.0% smaller."], "notes_on_the_results": {"notes": ["Relaxed LiBr: space group Fm-3m, 2 atoms in the primitive cell, 20.61 Å³ per atom, 3.50 g/cm³", "Neighbours: Li has 6 Br at 2.74 Å [LiBr₆ octahedron]. Br has 6 Li at 2.74 Å. The shortest Li–Li distance is 3.88 Å.", "Formation energy: −1.738 eV per atom, from bcc Li (space group Im-3m) and solid Br₂ (space group Cmce).", "Magnetism: no moments survive from a start with parallel spins.", "Band gap (r²SCAN): 5.86 eV, direct, at Γ. The valence bands are as high at a point near k = (0.11, 0.11, 0), to within 0.01 eV. Here k is in the reciprocal axes of the conventional cell."]}, "run_times": {"this_calculation": ["ABINIT, r²SCAN single point, 2 runs (2 atoms): 23 s (8×8×8 k-mesh) and 38 s (5×5×5 k-mesh, spin-polarised, light settings) on 16 vCPUs (AMD EPYC).", "The learned potential PET-OMat, finite-difference Hessian to precondition DFT's relaxation (2 atoms): 10 s on 4 vCPUs (AMD EPYC).", "ABINIT, r²SCAN relaxation (2 atoms, 5×5×5 k-mesh, 3 steps): 62 s on 16 vCPUs (AMD EPYC).", "ABINIT, r²SCAN single point with band energies (2 atoms, 6×6×6 k-mesh, bands at 77 k-points): 31 s on 16 vCPUs (AMD EPYC).", "Together these used 42 vCPU-minutes."]}}